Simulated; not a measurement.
{"formula": "Bi2TeO6", "space_group": "Cmce", "property": "electric field gradients and quadrupole couplings", "method": {"name": "r²SCAN", "program": "dft", "known_error": "In our tests on 74 crystals, 83 quadrupole couplings of various elements lay typically 10% from the measured ones, and within 25% four times in five, though small ones can be far off."}, "notes": ["The gradients are for atoms at rest. Vzz is the tensor's principal value of largest size. A coupling is the size of eQVzz/h, for the isotope's tabulated quadrupole moment Q (Stone, IAEA, INDC(NDS)-0833, 2021, and for Bi arXiv:2503.19488). A site's number counts its element's sites in the structure's order. The gradients are calculated with harder PAW data than usual, which can change the gradients at elements other than Bi by about a tenth.", "Spin–orbit coupling is left out, which can move the gradients at and beside Bi and Te. In our tests it moved some heavy elements' by next to nothing, and Bi's in Bi₂Se₃ by over half.", "The remaining notes are on the crystal's structure and ground state.", "A real form can lie above another if it is made at high pressure or temperature. DFT can also misrank two forms, as r²SCAN puts rutile above anatase, and hcp Co above bcc."], "structure": {"cell": {"a": 5.387, "b": 16.665, "c": 5.386}, "sites": [["Bi", "8f", 0, 0.1729, 0.4869], ["Te", "4a", 0, 0, 0], ["O", "8e", 0.25, 0.2483, 0.25], ["O", "8e", 0.25, 0.4721, 0.25], ["O", "8f", 0, 0.1094, 0.0778]], "relaxed_in": "r²SCAN", "starting_structure": "a calculated one from the Materials Project"}, "values": {"sites": {"Bi": {"Vzz_1e21_V_per_m2": -30.1, "asymmetry": 0.12, "Vzz_axis": "at 39° to its shortest bond (to O)", "isotope": "209Bi", "quadrupole_coupling_size_MHz": 307, "highest_NQR_line_MHz": 51.2}, "Te": {"Vzz_1e21_V_per_m2": -26.7, "asymmetry": 0.0}, "O1": {"Vzz_1e21_V_per_m2": -2.46, "asymmetry": 0.35, "isotope": "17O", "quadrupole_coupling_size_MHz": 1.52, "highest_NQR_line_MHz": 0.446}, "O2": {"Vzz_1e21_V_per_m2": 15.2, "asymmetry": 0.24, "isotope": "17O", "quadrupole_coupling_size_MHz": 9.39, "highest_NQR_line_MHz": 2.78}, "O3": {"Vzz_1e21_V_per_m2": 13.6, "asymmetry": 0.03, "isotope": "17O", "quadrupole_coupling_size_MHz": 8.41, "highest_NQR_line_MHz": 2.52}}}, "ground_state": {"method": "r²SCAN", "program": "dft", "energy_above_hull_meV_per_atom": 8, "magnetic_order": "none"}, "notes_on_the_results": {"notes": ["By Löwdin's projections, Bi's p orbital along the axis of Vzz holds 0.59 electrons, and the two across it 0.50 each on average. These counts move charge from anions to cations, so they compare only between sites with like neighbours, and to about 0.03 electron. So small an imbalance says little about the gradient.", "The remaining notes are on the crystal's structure and ground state.", "The crystal lies 8 meV per atom above another structure of this formula, one from our own calculations in space group P2_1/c.", "Without spin–orbit coupling, a wide gap in r²SCAN of an oxide of Bi is typically within about 10% of the measured edge of absorption."]}, "run_times": {"this_property": ["r²SCAN single point with electric field gradients (18 atoms, 200 k-points, 800 eV cutoff): 56 s on 4 vCPUs (Intel Xeon).", "r²SCAN single point (18 atoms, 200 k-points): 14 s on 4 vCPUs (AMD EPYC).", "Together these used 4.7 vCPU-minutes."]}}